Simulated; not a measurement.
{"formula": "Ag3I2F", "space_group": "Cmcm", "property": "refractive index and optical absorption", "method": {"name": "r²SCAN+rVV10 by independent particles, moved to HSE06's gap, without excitons, local fields, phonons or spin–orbit coupling", "program": "dft", "known_error": "In our tests on 54 crystals with direct gaps over 1.2 eV, it missed the refractive index measured below the gap by 3% on average, while Abbe numbers were about a quarter too high, and absorption near the edge was often only half the measured."}, "notes": ["Local fields would lower the index and the absorption most for light polarised perpendicular to its layers. In our tests on four layered semiconductors, that index less the one within the layers was 0.2 to 0.6 too high, so a large birefringence may be half the real one, and a small one many times too small or of the wrong sign. If p, d or f levels of I form a band edge, spin–orbit coupling mixes them, which can brighten a weak or forbidden transition, though not one that parity forbids, and can shrink the spread between polarisations.", "The onsets share the error of HSE06's gap. In our tests on 80 compounds of Cu or Ag, HSE06 missed the measured gap by 0.35 eV on average, and was usually too narrow.", "The remaining notes are on the crystal's structure and ground state.", "r²SCAN+rVV10 puts Cu's and Ag's filled d levels too high, so such a compound's gap is typically 1 to 2 eV too narrow, and can close."], "caution": "Some of these results are doubtful; see the notes after them.", "structure": {"cell": {"a": 14.571, "b": 7.084, "c": 5.957}, "sites": [["Ag", "4c", 0, 0.0364, 0.25], ["Ag", "8e", 0.3835, 0, 0], ["I", "8g", 0.1566, 0.8129, 0.25], ["F", "4c", 0, 0.351, 0.25]], "relaxed_in": "r²SCAN+rVV10", "starting_structure": "a calculated one from the Alexandria database"}, "values": {"refractive_index_at_long_wavelengths": 2.22, "electronic_permittivity": 4.94, "refractive_index_at_589_nm": 2.34, "refractive_index_at_589_nm_by_polarisation": {"along a": 2.3, "along b": 2.39, "along c": 2.31}, "birefringence_at_long_wavelengths": 0.088, "birefringence_at_589_nm": 0.086, "abbe_number": 14, "onset_of_direct_absorption_at_1_per_μm_eV": 3.22, "onset_above_band_gap_eV": 0.59, "onset_of_direct_absorption_at_10_per_μm_eV": 3.83, "direct_absorption_at_589_nm_per_μm": 0, "efficiency_of_an_ideal_solar_cell_0.5_μm_thick_by_direct_absorption_percent": 2.1}, "ground_state": {"method": "r²SCAN+rVV10", "program": "dft", "energy_above_hull_meV_per_atom": 37, "magnetic_order": "none"}, "notes_on_the_results": {"notes": ["Every transition is moved up by 0.76 eV, which makes the least direct gap 3.17 eV, as in HSE06. The band gap in HSE06 is 2.63 eV, and without phonons nothing is absorbed between the two.", "The transition across r²SCAN+rVV10's least direct gap, at Γ, is forbidden or nearly so: its Kane energy 2|p|²/m is under 0.01 eV. The first transition at that point whose mean Kane energy is 1 eV or more lies 0.07 eV higher.", "Some polarisation reaches 1 per μm at 3.20 eV, and at 3.42 eV all of them do, a spread of 0.23 eV. By axis, it is first reached at 3.20 eV along a, 3.22 eV along b and 3.42 eV along c.", "Up to 10 eV, the mean ε₂, smoothed by 0.1 eV, has peaks of 6.8 at 5.2 eV and 6.9 at 5.7 eV.", "Sunlight (AM1.5G) offers 4.7 mA/cm² above the band gap of 2.63 eV, of which a film 500 nm thick on a mirror, with no reflection at its front, absorbs 1.0 by direct transitions. With only the radiative loss of a perfect absorber with that gap, a film's efficiency would be 2.1%. With so indirect a gap a real film also absorbs with a phonon's help, as silicon does, and could be far more efficient.", "Spin–orbit coupling, which is left out, narrows the least direct gap by 0.14 eV, and may move the onsets by as much."]}, "run_times": {"this_property": ["HSE06 single point with band energies (12 atoms, 36 k-points, bands at 5 k-points): 33 s on 16 vCPUs (Intel Xeon).", "r²SCAN+rVV10 single point with independent-particle optics (12 atoms, 48 k-points, 154 bands, k·p interpolation between the k-points): 2.7 min on 4 vCPUs (Intel Xeon).", "r²SCAN+rVV10 single point with independent-particle optics (12 atoms, 48 k-points, 1 k-point for the optics, 22 empty bands): 52 s on 4 vCPUs (Intel Xeon).", "Together these used 23 vCPU-minutes."]}}